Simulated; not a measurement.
{"step": "W((CH3)3CN)2* → W((CH3)3CN)* + (CH3)3CN*", "face": "W(110)", "about": "Part of a network of reactions for the thermal atomic layer deposition of W on itself. The slab was cut from the crystal at rev-vdW-DF2's lattice (a = 3.172 Å), and is 6.7 Å thick, with its lowest 50% of atoms held. In rev-vdW-DF2's tests of this slab with Cl, CO and an adatom, a finer k-mesh than the energies' moved an energy of adsorption by up to 0.04 eV (2.1%), a wider cell (where the site was the same) by 0.010 eV (0.5%), and more held layers by 0.02 eV (0.8%), where the percentages are of those energies' mean size.", "method": "Plane-wave PAW DFT in our DFT code. rev-vdW-DF2 made the structures and vibrations, from starts that learned potentials proposed, and r²SCAN+rVV10, optB88-vdW and RPBE are single points on those structures. optB88-vdW is close kin to rev-vdW-DF2, so their agreement shows little, and RPBE has no dispersion, so it binds large fragments too weakly. A star marks what is adsorbed. Each fragment is alone in its cell on a clean face, where a film that grows is crowded and rough. Energies are electronic, with no zero-point energy unless they say so. The slab is W100, with its lowest 50 atoms held, in a cell of 1.78 nm² by 25 Å, with a dipole correction. Its k-mesh is 2×2 shifted for structures and 3×3 shifted for energies, which are extrapolated from a Gaussian smearing of 0.2 eV. Each energy had a search for lower electronic states. rev-vdW-DF2's also tested for a magnet, and the other methods have spin only where it found one. Wavenumbers are with the slab held still, so by the reduced mass the stretch of a bond to one of its atoms is too low, by up to about half where that atom is much the lighter. Reactants and products are each at their lowest found, and apart, from runs that aren't among those timed here. Atoms count as bonded within 1.22 times the sum of their covalent radii plus 0.1 Å, and hollows of different stacking aren't told apart.", "search": "The learned potential PET-MAD began 18 scans and 40 guesses with the bonds half made, and refined the lowest, which it also tried at 24 other places. Another learned potential climbed from 32 copies of the lowest tops. DFT tried 1 of the lowest paths, and a lower one may exist. Moves between sites and conformers are taken to be faster than the step. One calculator jumped between all these structures, which is the likely cause of any warning on its trajectory's energy.", "known_errors": ["Against 15 barriers of small molecules on Ru, Rh, Ir and NiAl, derived from measurements (three are those of functionals that match molecular beams, one of them RPBE), the mean absolute error was 0.41 eV (46% of the mean size) in rev-vdW-DF2, 0.50 (55%) in r²SCAN+rVV10, 0.35 (39%) in optB88-vdW and 0.16 (18%) in RPBE. On average rev-vdW-DF2 put the 7 from the gas 0.56 eV (77%) too low, the 5 splittings on the surface 0.29 eV (31%) too low and the 3 recombinations 0.28 eV (22%) too high. In rev-vdW-DF2, 29 differences between them of over 0.2 eV (0.87 on average) were 58% off, and 86% had the right sign. So rev-vdW-DF2 missed our pass mark (0.2 eV and 25%, with differences under 50% off and 85% right in sign). RPBE met it. Trends between faces are barely tested. No measured case had a halogen, a precursor or a large ligand, or was on Mo or a silicide.", "In all 26 whole reactions that were checked against tabulated enthalpies (of metal halides, carbonyls and RuO₄), all four methods put the way from the gaseous precursor to the film too far uphill, by a mean 1.6 to 1.9 eV a molecule (47% to 57% of the mean size). Their spread doesn't show this error, and how it's shared among the steps is unknown.", "A random 162 steps were searched again on PET-MAD alone, about three times as hard and from another seed. In rev-vdW-DF2 its top was over 0.1 eV lower (about 14% of a typical barrier) in 24, and that much higher in 11. Only 10 of the lower ones were converged saddles that lead to the products, and those were at most 0.5 eV lower.", "As a test of the program alone, VASP made r²SCAN+rVV10 single points on the same structures for 1099 steps of smaller fragments without spin. Its barriers differed from our DFT code's by a mean 0.004 eV (0.6% of their mean size), and by at most 0.03."], "top_above_the_reactants_eV": {"rev-vdW-DF2": 0.79, "r²SCAN+rVV10": 0.75, "optB88-vdW": 0.87, "RPBE": 1.13, "range": "0.38 eV, 43% of their mean size (0.12 eV without RPBE)"}, "reaction_energy_eV": {"rev-vdW-DF2": -0.59, "r²SCAN+rVV10": -0.83, "optB88-vdW": -0.46, "RPBE": -0.19, "range": "0.64 eV, 124% of their mean size (0.37 eV without RPBE)", "signs": "agree"}, "rates": {"about": "By transition-state theory, at kT/h over the highest in free energy of the top and the two sides, with no tunnelling, diffusion or count of equivalent paths. Where two fragments meet, a constant is per site, and is to be multiplied by both coverages. The adsorbate's atoms vibrate harmonically on a rigid slab, with imaginary modes and those under 50 cm⁻¹ raised to that, which understates the entropy of what is loosely bound.", "°C": [200, 300, 400], "forward": {"rev-vdW-DF2_zero_point_change_to_the_top_eV": -0.04, "rev-vdW-DF2_prefactor_over_the_top_at_300_°C_per_s": "2.9e+12", "log10_rate_constant_per_s": {"rev-vdW-DF2": [4.5, 5.9, 6.9], "r²SCAN+rVV10": [4.9, 6.2, 7.2], "optB88-vdW": [3.6, 5.2, 6.3], "RPBE": [0.9, 2.9, 4.4], "range": [4.0, 3.3, 2.8], "range_without_RPBE": [1.3, 1.0, 0.9]}}, "backward": {"rev-vdW-DF2_zero_point_change_to_the_top_eV": -0.04, "rev-vdW-DF2_prefactor_over_the_top_at_300_°C_per_s": "5.3e+12", "log10_rate_constant_per_s": {"rev-vdW-DF2": [-1.6, 0.9, 2.7], "r²SCAN+rVV10": [-3.8, -0.9, 1.2], "optB88-vdW": [-1.0, 1.4, 3.1], "RPBE": [-0.9, 1.5, 3.2], "range": [2.9, 2.4, 2.0], "range_without_RPBE": [2.8, 2.3, 1.9]}}}, "in_rev-vdW-DF2": {"apart": {"W((CH3)3CN)2*": "W to 4 W; N to 1 W (×2)", "W((CH3)3CN)*": "W to 4 W; N to 3 W", "(CH3)3CN*": "N to 3 W"}, "along_the_path": {"before": {"eV_against_the_top_on_the_structures_mesh": -0.63, "parting_W1–C25_Å": 2.53, "bonded": "W to 4 W; N to 1 W; N to 3 W"}, "top": {"eV_against_the_top_on_the_structures_mesh": 0.0, "parting_W1–C25_Å": 3.08, "bonded": "W to 4 W; N to 1 W; N to 3 W"}}, "at_the_top": {"bonds_to_the_slab_Å": {"W1–W(s)": [2.55, 2.55, 2.6, 3.34], "N15–W(s)": [2.02], "N29–W(s)": [2.11, 2.13, 2.32]}, "own_bonds_Å": {"C2–C6": 1.54, "C6–C7": 1.53, "C6–C11": 1.53, "W1–N15": 1.9, "C6–N15": 1.47, "C16–C20": 1.53, "C20–C21": 1.53, "C20–C25": 1.53, "C20–N29": 1.52}, "bader_charge_e": -1.29, "bader_charges_e": {"W1": 0.52, "C2": 0.0, "C6": 0.36, "C7": 0.02, "C11": 0.01, "N15": -1.15, "C16": 0.0, "C20": 0.31, "C21": 0.01, "C25": -0.0, "N29": -1.25}, "work_function_eV": {"clean": 5.04, "with_it": 3.91}, "d_band_centre_of_the_bonded_atoms_when_clean_eV": 0.01, "largest_move_of_a_slab_atom_Å": 0.24, "wavenumbers_cm-1": "39 48 59 66 67 76 96 101 152 160 183 206 216 219 239 259 267 271 285 304 333 350 361 382 384 462 483 500 501 523 628 748 777 847 883 886 890 900 910 916 983 988 991 1000 1006 1127 1149 1184 1193 1198 1198 1318 1328 1331 1340 1355 1362 1372 1395 1397 1406 1411 1413 1424 1429 1430 1437 1442 1443 2732 2803 2826 2860 2883 2911 2951 2958 2962 2965 2967 2973 2999 3000 3005 3011 3011 3013", "structure_Å": "W1 0.00 0.00 2.01; C2 -1.32 1.26 4.67; H3 -0.29 1.65 4.60; H4 -1.76 1.65 5.60; H5 -1.29 0.16 4.74; C6 -2.14 1.70 3.44; C7 -3.56 1.13 3.52; H8 -4.07 1.51 4.42; H9 -3.54 0.03 3.55; H10 -4.15 1.45 2.65; C11 -2.16 3.23 3.35; H12 -2.79 3.55 2.49; H13 -1.15 3.63 3.22; H14 -2.62 3.67 4.25; N15 -1.48 1.16 2.24; C16 1.93 -4.25 3.12; H17 2.91 -4.18 2.59; H18 1.39 -5.13 2.74; H19 2.15 -4.40 4.19; C20 1.12 -2.97 2.91; C21 -0.26 -3.12 3.56; H22 -0.82 -3.95 3.10; H23 -0.87 -2.21 3.43; H24 -0.15 -3.32 4.64; C25 1.90 -1.83 3.59; H26 2.87 -1.65 3.09; H27 1.36 -0.86 3.60; H28 2.07 -2.07 4.65; N29 0.97 -2.72 1.42; W(s) -0.59 -1.60 0.11; W(s) -1.56 1.05 0.22; W(s) 2.20 -1.61 0.08; W(s) 1.27 0.99 0.04; W(s) 0.34 -4.19 0.04"}}, "notes": ["Whatever has over nine atoms other than H is in a wider cell than the rest. Each energy is taken against its own cell's clean slab."], "doubts": ["Some of these results are doubtful; see the notes after them."], "notes_on_the_results": {"doubts": ["W((CH3)3CN)* has a ligand that touches its W only by another atom than the usual N, which is 3.53 Å away.", "W((CH3)3CN)* is 0.68 eV higher in rev-vdW-DF2 in the lowest pose found with no bond past the usual limit."]}, "run_times": ["a search for a fragment's poses with the learned potential PET-MAD (129 atoms): 1,161 s on 16 vCPUs (AMD EPYC).", "a search for a step's saddles with the learned potential PET-MAD (129 atoms): 3,141 s on 16 vCPUs (Intel Xeon).", "rev-vdW-DF2 search for a saddle and its ends in our DFT code, with the learned potential PET-MAD choosing the steps, 2 runs (129 atoms): 436 to 3,588 s each on 16 vCPUs (AMD EPYC).", "rev-vdW-DF2 relaxation of a slab in our DFT code (100 atoms): 89 s on 16 vCPUs (AMD EPYC).", "rev-vdW-DF2 single point on a slab in our DFT code, with a search for lower electronic states, 3 runs (100 to 129 atoms): 66 to 1,211 s each on 16 vCPUs (AMD EPYC, Intel Xeon).", "r²SCAN+rVV10 single point on a slab in our DFT code, with a search for lower electronic states, 2 runs (100 to 129 atoms): 358 to 385 s each on 16 vCPUs (AMD EPYC).", "optB88-vdW single point on a slab in our DFT code, with a search for lower electronic states, 2 runs (100 to 129 atoms): 130 to 142 s each on 16 vCPUs (AMD EPYC).", "RPBE single point on a slab in our DFT code, with a search for lower electronic states, 2 runs (100 to 129 atoms): 159 to 191 s each on 16 vCPUs (Intel Xeon).", "searches for saddles and their ends with a learned potential, and not DFT (129 atoms): 28 s on one shared H100.", "rev-vdW-DF2 force constants of an adsorbate by finite differences in our DFT code, 5 runs (129 atoms): 1,269 to 2,118 s each on 16 vCPUs (AMD EPYC, Intel Xeon)."]}